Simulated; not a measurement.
{"formula": "ZnAl10O16", "space_group": "R3m", "property": "point defect", "of": {"defect": "Zn on Al's site", "site": ["Al", "3a", 0, 0, 0.6213]}, "method": {"name": "r²SCAN supercell at one k-point, searched from several starting structures in PBEsol, relaxed in VASP, given its energies by single points in our DFT code, corrected for its size, and set against HSE06's band edges", "program": "VASP 6.6.1 for the supercells' structures, with our DFT code for their energies, our DFT code for the band edges and the permittivity, and pydefect 0.10.1 for the correction", "known_error": "This sort of defect wasn't checked systematically, but donors' levels deeper than 0.1 eV were 0.4 eV from measured ones on average, and anion vacancies' 0.6 eV, and localised holes were up to 0.8 eV too deep; formation energies were 0.5 eV off for Schottky and Frenkel pairs, nearly all in halides, and a like calculation of neutral oxygen vacancies was 0.8 eV off. All those tests but the oxygen vacancies' had VASP's energies for the supercells, and not our DFT code's. The cells weren't relaxed again in our DFT code, which would usually change the energies only slightly. A capture's relaxation and emission peak are more sensitive to that."}, "notes": ["But for a few atoms, the crystal's cell is nearly 2 copies of a smaller one. The smaller cell's bands and phonon branches are folded into this one's zone, so a gap may be direct, or a state or mode lie at Γ, only by that folding.", "No charge more negative than −1 was calculated, so any level at which this Zn takes electrons into its own s shell is missing. Only the nearest neighbours are listed, so longer bonds may be left out. HSE06 often makes so wide a gap too narrow, by a few tenths of an eV or, in the widest, by over 2 eV, so levels may lie further from one edge or both than is given, and one just inside the true gap may be missed. The edges' error also passes into the formation energies of charged states, and of those with a shallow or localised carrier.", "The remaining notes are on the crystal's structure and ground state.", "The gap in r²SCAN is typically 20 to 30% too narrow, by our tests."], "caution": "Some of these results are doubtful; see the notes after them.", "structure": {"cell": {"a": 5.656, "c": 27.116}, "sites": [["Zn", "3a", 0, 0, 0.0002], ["Al", "3a", 0, 0, 0.1185], ["Al", "3a", 0, 0, 0.3118], ["Al", "3a", 0, 0, 0.5001], ["Al", "3a", 0, 0, 0.6213], ["Al", "9b", 0.1615, 0.8385, 0.8895], ["Al", "9b", 0.1686, 0.8314, 0.3968], ["O", "3a", 0, 0, 0.1874], ["O", "3a", 0, 0, 0.4344], ["O", "3a", 0, 0, 0.6878], ["O", "3a", 0, 0, 0.9273], ["O", "9b", 0.1542, 0.8458, 0.2676], ["O", "9b", 0.165, 0.835, 0.7629], ["O", "9b", 0.166, 0.834, 0.5237], ["O", "9b", 0.1875, 0.8125, 0.0217]], "relaxed_in": "r²SCAN", "starting_structure": "a calculated one from the Materials Project"}, "values": {"host_band_gap_eV": 6.41, "stable_charges": [0, -1], "further_charges_may_be_stable": true, "transition_levels": [{"charges": "0/-1", "above_valence_band_eV": 1.3, "below_conduction_band_eV": 5.1, "kind": "hole localised at the defect"}], "formation_energy_with_fermi_level_at_valence_band_top_eV": {"+1": 2.01, "0": 1.01, "-1": 2.31}, "formation_energy_with_fermi_level_in_mid_gap_eV": -0.89, "growth_for_these_energies": {"favours_the_defect": "most", "chemical_potentials_from_elements_at_0_K_eV": {"Zn": -2.64, "Al": -6.62}, "in_equilibrium_with": ["the phases into which the crystal would decompose, in its place", "O₂ gas at 1000 K and 1 bar", "solid Al₂O₃ from the Materials Project", "solid ZnAl₂O₄ from the Materials Project"]}, "opposite_growth": {"chemical_potentials_from_elements_at_0_K_eV": {"Zn": 0.0, "Al": -2.67}, "in_equilibrium_with": ["the phases into which the crystal would decompose, in its place", "elemental Zn", "solid Al₂O₃ from the Materials Project", "solid ZnAl₂O₄ from the Materials Project"], "adds_to_formation_energy_eV": 1.32}, "unpaired_electrons": {"0": 1, "-1": 0}, "capture_of_a_carrier": {"charge_before": 0, "captures": "electron", "zero_phonon_line_eV": 5.1, "relaxation_energy_eV": 1.36, "mean_phonon_energy_meV": 76, "huang_rhys_factor": 17.9, "classical_barrier_to_nonradiative_capture_eV": 2.58, "emission_peak_if_radiative_eV": 3.74, "emission_width_at_300_K_eV": 0.8}}, "ground_state": {"method": "r²SCAN", "program": "our DFT code", "energy_above_hull_meV_per_atom": 29, "magnetic_order": "none"}, "notes_on_the_results": {"notes": ["Charges from +1 to −1 were calculated, in a supercell of 81 atoms whose images lie 9.6 Å apart. There, at one mean-value k-point, away from Γ, VASP relaxed eleven defect structures with PBEsol, and then, with r²SCAN, the best at each charge that the defect held. A relaxation stops, often at its first step in the second functional, once it is predicted to gain under 4 meV more in the first or 8 meV in the second, and that gain is counted. One that runs out of steps may have up to 50 meV left. The size correction (after Kumagai and Oba) uses a static permittivity of 8.4 to 8.6 by axis. Of three sites it is on the one that is lowest at a charge of −1, by 1.41 and 1.96 eV in PBEsol. Its other charges were started only there, and on another site its levels may differ. Of the six sites that Al has, only three were calculated.", "Aligned by the mean electrostatic potential, HSE06's valence-band top lies 0.93 eV below r²SCAN's, and its conduction-band bottom 0.15 eV above r²SCAN's, whose gap is 5.33 eV with the supercell's settings. Unless it is said below, a deep level stays put while those edges move, so its depth changes by that edge's shift.", "The formation energies and levels are from single points in our DFT code with r²SCAN, at the same k-point, on the structures that VASP relaxed: the perfect cell's and the defect's at charges of +1 and −1, and also as the trapped hole distorts it. The elements' energies are our DFT code's too, as the chemical potentials are. The structures, the spins, the orbitals that decide which states count and the relaxation that follows a capture are VASP's. So are r²SCAN's own gap and band edges above, and the energy by which the perfect crystal traps a carrier, which therefore compares only roughly with the energies here.", "At the level (0/−1) the hole is localised on a single O (one with 3 Al neighbours). Its energy is taken from the orbital that it empties, in the distorted cell with that orbital filled, since r²SCAN would spread it out, and moves with the valence-band top from r²SCAN to HSE06. It isn't known whether the defect can turn positive, since no starting structure put a second hole into the first one's distortion.", "At a charge of −1, it has 4 O at 1.96 to 1.99 Å, where Al had 4 O at 1.81 to 1.84 Å. At a charge of 0 the defect has the localised hole. 80% of its orbital is on one O. The O's 3 bonds to Al, of 1.74 to 1.84 Å, lengthen by between 0.11 and 0.15 Å.", "These energies put the crystal 29 meV per atom above its competing phases of other formulas, which is within the functional's error, so it is taken as level with them, which narrows the chemical potentials' range or fixes them.", "At a charge of 0 the defect can capture an electron from the conduction-band bottom, which frees 5.10 eV. The atoms then move, by 1.4 amu^½ Å in mass-weighted distance, and give 1.36 eV to phonons, so the emission peaks at 3.74 eV. Of that relaxation, 0.46 eV is the correction for the cell's size, mostly for the ions' polarisation beyond it. The motion and its forces are only those within the cell. By the forces that set off that motion, the phonons' mean energy is 76 meV, and so the Huang–Rhys factor is 18. That makes the band 0.76 eV wide at half its height in the cold, and 0.80 eV at 300 K. The two states' parabolas cross 2.6 eV up, which is the classical barrier to capture without light. Any error in HSE06's gap passes into these energies. Stiff modes rule the phonons' mean energy, so the Huang–Rhys factor is a lower bound. In our tests in GaN, this method's emission peaks were 0.15 to 0.9 eV too low.", "By this method a hole also traps itself in the perfect crystal, by 0.95 eV, so no more than the rest of its depth binds it to the defect.", "O₂ is taken as no richer than at 1000 K and 1 bar, and all else is at 0 K. With the Fermi level less than 4.09 eV below the conduction-band bottom its energy is below zero, so it would form until it had pushed the Fermi level back."]}, "run_times": {"this_property": ["Our DFT code, r²SCAN single point, 5 runs: from 10 s (27 atoms, 32 k-points) to 25 s (81 atoms, 1 k-point) on 4 vCPUs (Intel Xeon), summing to 1.7 min.", "Our DFT code, HSE06 single point with band energies (27 atoms, 25 k-points, bands at 1 k-point): 41 s on 16 vCPUs (AMD EPYC).", "Our DFT code, r²SCAN single point with band energies (27 atoms, 108 k-points, bands at 4 k-points): 18 s on 4 vCPUs (AMD EPYC).", "Our DFT code, r²SCAN DFPT Γ-point phonons, permittivity and Born charges with their ground state (27 atoms, 32 k-points, further k-points of its own for the field's response): 43 s on 16 vCPUs (AMD EPYC).", "pydefect, finite-size charge corrections, 15 runs: 2 to 4 s each on 4 vCPUs, summing to 34 s.", "Our DFT code, r²SCAN single point with band energies (27 atoms, 108 k-points, bands at 13 k-points): 28 s on 4 vCPUs (Intel Xeon).", "Its runs, timed or not, include those on the perfect crystal, and any on an element, but not those behind its hull of competing phases."]}}